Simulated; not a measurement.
{"formula": "Mg6HfS8", "space_group": "Fm-3m", "property": "surface energy and band edges", "of": {"face": "(1 0 0)", "terminations": ["Mg4S4, with Mg2HfS4 at 2.61 Å beneath it as cut", "Mg2HfS4, with Mg4S4 at 2.61 Å beneath it as cut"]}, "method": {"name": "r²SCAN on a slab, with HSE06 for the band edges that are marked so", "program": "dft", "known_error": "In our tests on ten faces, ionisation energies were on average 0.4 eV off in HSE06 and 0.8 in r²SCAN, and up to 1.1 and 1.7 too low (MgO), and seven faces' affinities 0.3 and 0.4 eV off on average, and up to 0.9 and 1.2; the surface energy is untested."}, "notes": ["The cut breaks 11.0 Mg–S (2.61 Å) and 1.8 Hf–S (2.55 Å) bonds per nm², for the two new faces together.", "The slab's two sides differ, so its energy and stress are their means, and any pair of numbers is in the order of the terminations.", "The slab is bare and stoichiometric. A learned potential (PET-OMat) chose its cut and starting positions, from which r²SCAN relaxed it, with its middle held. A reconstruction may have been missed.", "The values leave out spin–orbit coupling.", "The remaining notes are on the crystal's structure and ground state.", "The gap in r²SCAN is typically 20 to 30% too narrow, by our tests."], "structure": {"cell": {"a": 10.428}, "sites": [["Mg", "24d", 0, 0.25, 0.25], ["Hf", "4a", 0, 0, 0], ["S", "8c", 0.25, 0.25, 0.25], ["S", "24e", 0.2441, 0, 0]], "relaxed_in": "r²SCAN", "starting_structure": "a calculated one, made by putting other elements into a structure from the Materials Project or the Crystallography Open Database and relaxing it with the learned potential PET-OMat", "slab": {"atoms": 45, "thickness_A": 15.6, "surface_cell": {"a": 7.37, "b": 7.37, "gamma": 90.0}}}, "values": {"mean_surface_energy_J_per_m2": 0.5, "ionisation_energy_eV": [5.74, 5.84], "electron_affinity_eV": [2.95, 3.06], "ionisation_energy_hse06_eV": [6.09, 6.17], "electron_affinity_hse06_eV": [2.71, 2.79], "mean_tensile_surface_stress_averaged_over_directions_N_per_m": 1.3, "outer_atoms_move_out_from_slab_middle_A": [{"S": {"least": 0.02, "greatest": 0.4}, "Mg": -0.13}, {"Mg": -0.12, "Hf": -0.3, "S": 0.04}]}, "ground_state": {"method": "r²SCAN", "program": "dft", "energy_above_hull_meV_per_atom": 10, "magnetic_order": "none"}, "run_times": {"this_property": ["The learned potential PET-OMat, first guess at the structure, which DFT may not use (15 atoms): 13 s on 4 vCPUs (AMD EPYC).", "The learned potential PET-OMat, screening and relaxations of candidate slabs, 2 runs (at most 128 atoms): 95 s (1 face) and 4.9 min (8 faces) on 16 vCPUs (AMD EPYC).", "r²SCAN single point, 6 runs: from 9 s (15 atoms, 45 k-points) to 32 s (45 atoms, 9 k-points, cell with vacuum) on 4 vCPUs (AMD EPYC), summing to 1.9 min.", "r²SCAN single point, 8 runs (cell with vacuum): from 17 s (75 atoms, 2 k-points) to 46 s (120 atoms, 4 k-points) on 16 vCPUs, summing to 4.3 min.", "r²SCAN relaxation in a fixed cell, 6 runs (cell with vacuum): from 16 s (30 atoms, 9 k-points, 4 steps) to 2.4 min (120 atoms, 4 k-points, 6 steps) on 16 vCPUs, summing to 5.7 min.", "r²SCAN single point with band energies, 3 runs (bands at 10 k-points, cell with vacuum): from 17 s (45 atoms, 9 k-points) to 2.5 min (120 atoms, 4 k-points) on 16 vCPUs (AMD EPYC), summing to 5.0 min.", "r²SCAN single point with band energies (15 atoms, 3×3×3 k-mesh, bands at 1 k-point): 5 s on 4 vCPUs (AMD EPYC).", "HSE06 single point with band energies (15 atoms, 3×3×3 k-mesh, bands at 1 k-point): 11 s on 16 vCPUs (AMD EPYC).", "HSE06 single point, 3 runs (cell with vacuum): from 26 s (30 atoms, 4 k-points) to 98 s (75 atoms, 2 k-points) on 16 vCPUs (AMD EPYC), summing to 3.2 min.", "Together these used 6.8 vCPU-hours.", "These runs were for 3 cuts of its faces together."]}}